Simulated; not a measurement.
{"formula": "Hf3ZrBi4", "space_group": "Pmmn", "property": "Bader charges", "method": {"name": "r²SCAN+rVV10, with Bader's analysis of the density", "program": "our DFT code", "known_error": "In our tests on over 100 crystals, our DFT code's and VASP's mean charges of an element differed by 0.01 e in the median, and by about 0.3 e at most, in perchlorates, where our DFT code's match a calculation with all the electrons."}, "notes": ["A Bader charge is not an oxidation state: in a salt it's usually smaller, and in an alloy it also counts how the atoms share the space.", "Our own script averages the atoms' charges, and gives any maximum of the density on a bond between two like atoms of a non-metal or metalloid to those atoms.", "Electrons between the atoms, as in an electride, count as an atom's unless the density has a maximum there.", "The values leave out spin–orbit coupling."], "values": {"mean_charges_e": {"Hf": 1.01, "Zr": 1.11, "Bi": -1.03}, "mean_basin_volumes_Å3": {"Hf": 18.6, "Zr": 17.7, "Bi": 32.9}}, "structure": {"origin_choice": 2, "cell": {"a": 5.432, "b": 10.864, "c": 6.956}, "sites": [["Hf", "2a", 0.25, 0.25, 0.1261], ["Hf", "4e", 0.25, 0.5002, 0.8715], ["Zr", "2b", 0.25, 0.75, 0.1343], ["Bi", "2a", 0.25, 0.25, 0.6854], ["Bi", "2b", 0.25, 0.75, 0.688], ["Bi", "4e", 0.25, 0.0018, 0.3129]], "relaxed_in": "r²SCAN+rVV10", "starting_structure": "a calculated one from the Alexandria database"}, "ground_state": {"method": "r²SCAN+rVV10", "program": "our DFT code", "energy_above_hull_meV_per_atom": 50, "magnetic_order": "none"}, "run_times": {"this_property": ["Our DFT code, r²SCAN+rVV10 single point with Bader charges (16 atoms, 240 k-points): 24 s on 16 vCPUs (AMD EPYC)."]}}